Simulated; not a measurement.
{"formula": "LiYF4", "space_group": "I4_1/a", "property": "the optical frequencies, with the atoms that move in each", "method": {"name": "lattice dynamics at Γ, starting from the crystal as relaxed in BEEF-vdW", "program": "VASP 6.6.1", "run_in": "BEEF-vdW", "as_run": ["VASP calculated the vibrations at Γ from displacements in BEEF-vdW, for the relaxed crystal."], "in_general": "The harmonic frequencies at the zone centre of the primitive cell are calculated in the ground state's own method and magnetic order, for a metal or an insulator. They leave out the longitudinal shift, anharmonicity and the rest of the zone, so they can't show that a crystal is stable. Against 15 or more crystals' measurements, r²SCAN's and HSE06's highest frequency was typically 2 or 3% off, more if soft. Our DFT code gives the force constants, or VASP the forces on displaced atoms, from which our own scripts take them. The scripts impose the crystal's symmetry and the acoustic sum rule, and find the modes."}, "notes": ["VASP calculated the vibrations at Γ from displacements in BEEF-vdW, for the relaxed crystal."], "values": {"lowest_optical_vibration_at_Γ_in_cm⁻¹": 147, "highest_vibration_at_Γ_without_the_longitudinal_shift_in_cm⁻¹": 440}, "structure": {"origin_choice": 2, "cell": {"a": 5.252, "c": 10.926}, "sites": [["Li", "4a", 0, 0.25, 0.125], ["Y", "4b", 0, 0.25, 0.625], ["F", "16f", 0.1653, 0.032, 0.7947]], "relaxed_in": "BEEF-vdW", "starting_structure": "a measured one from the Crystallography Open Database"}, "notes_on_the_results": {"notes": ["Optical vibrations at Γ in cm⁻¹, each with the element that has the largest share of its kinetic energy: 147 (×2, 87% F), 154 (×2, 57% F), 154 (100% F), 175 (52% F), 188 (×2, 50% Y), 202 (82% F), 225 (48% F), 229 (100% F), 230 (100% F), 236 (50% Y), 264 (×2, 81% F), 296 (×2, 98% F), 297 (75% F), 305 (×2, 78% F), 338 (69% Li), 345 (100% F), 346 (96% F), 355 (×2, 68% F), 357 (93% F), 412 (100% F), 416 (62% Li), 418 (×2, 90% Li), 423 (100% F), 440 (×2, 67% Li). In a polar crystal these are the transverse frequencies.", "Each element's frequency in cm⁻¹, if one of its atoms moved in every primitive cell, all in step, with the other atoms held, as a root mean square over sites and directions: Li 382, Y 196 and F 284. The root mean square of all the frequencies at Γ, with the three acoustic ones as zero, is 291 cm⁻¹."]}, "run_times": {"this_calculation": ["VASP, BEEF-vdW forces in one displaced cell for Γ phonons, 14 runs (12 atoms, 75 k-points): 75 s to 12 min each on 16 vCPUs, summing to 48 min."]}}